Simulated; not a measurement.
{"formula": "Ni4AuZn5", "space_group": "P4/mmm", "property": "electric field gradients and quadrupole couplings", "method": {"name": "r²SCAN", "program": "our DFT code", "known_error": "These runs use's own PAW data, which differ from the ground state's."}, "notes": ["The gradients are for atoms at rest. Vzz is the tensor's principal value of largest size. A coupling is the size of eQVzz/h, for the isotope's tabulated quadrupole moment Q (Stone, IAEA, INDC(NDS)-0833, 2021). A site's number counts its element's sites in the structure's order.", "Spin–orbit coupling is left out, which can move the gradients at and beside Au. In our tests it moved some heavy elements' by next to nothing, and Bi's in Bi₂Se₃ by over half."], "caution": "Some of these results are doubtful; see the notes after them.", "structure": {"cell": {"a": 2.731, "c": 16.646}, "sites": [["Ni", "2g", 0, 0, 0.2188], ["Ni", "2g", 0, 0, 0.4064], ["Au", "1a", 0, 0, 0], ["Zn", "1d", 0.5, 0.5, 0.5], ["Zn", "2h", 0.5, 0.5, 0.1248], ["Zn", "2h", 0.5, 0.5, 0.3132]], "relaxed_in": "r²SCAN", "starting_structure": "a calculated one from the Alexandria database"}, "values": {"sites": {"Ni1": {"Vzz_1e21_V_per_m2": 0.77, "asymmetry": 0.0, "isotope": "61Ni", "quadrupole_coupling_size_MHz": 3.0, "highest_NQR_line_MHz": 1.5}, "Ni2": {"Vzz_1e21_V_per_m2": 1.0, "asymmetry": 0.0, "isotope": "61Ni", "quadrupole_coupling_size_MHz": 3.92, "highest_NQR_line_MHz": 1.96}, "Au": {"Vzz_1e21_V_per_m2": 15.5, "asymmetry": 0.0, "Vzz_axis": "along c", "isotope": "197Au", "quadrupole_coupling_size_MHz": 205, "highest_NQR_line_MHz": 103}, "Zn1": {"Vzz_1e21_V_per_m2": -1.0, "asymmetry": 0.0, "isotope": "67Zn", "quadrupole_coupling_size_MHz": 2.95, "highest_NQR_line_MHz": 0.885}, "Zn2": {"Vzz_1e21_V_per_m2": -0.54, "asymmetry": 0.0, "isotope": "67Zn", "quadrupole_coupling_size_MHz": 1.58, "highest_NQR_line_MHz": 0.475}, "Zn3": {"Vzz_1e21_V_per_m2": -0.76, "asymmetry": 0.0, "isotope": "67Zn", "quadrupole_coupling_size_MHz": 2.25, "highest_NQR_line_MHz": 0.676}}}, "ground_state": {"method": "r²SCAN", "program": "our DFT code", "energy_above_hull_meV_per_atom": 13, "magnetic_order": "none"}, "notes_on_the_results": {"notes": ["By Löwdin's projections in our DFT code, Au's d orbitals hold 9.75 electrons, and dxy + dx²−y² − (dxz + dyz)/2 − dz² is −0.03, with z along the axis of Vzz. These counts move charge from anions to cations, so they compare only between sites with like neighbours, and to about 0.03 electron. A positive imbalance makes Vzz more positive, but uneven p orbitals, which aren't counted, often outweigh it.", "The gradient at Au is less sure than the known error says. Those of linear gold(I) were 11 to 38% too small, and those of square-planar gold(III) up to 1.9 mm/s off, most of all where the measured one is near zero.", "The gradient at Ni1 and Ni2 is less sure than the known error says. In our repeats of gradients over 0.3 × 10²¹ V/m² that passed our other checks, our DFT code's and VASP's sizes differed by over a quarter at 17 of 48 sites of Ni, against 4% of the sites of most other elements.", "At Ni1, Ni2, Zn1, Zn2 and Zn3, a coarser mesh of k-points may change the gradient by up to a quarter, or by 0.04 × 10²¹ V/m² where it is small."]}, "run_times": {"this_property": ["Our DFT code, r²SCAN single point with electric field gradients (10 atoms, 3,174 k-points): 2.7 min on 4 vCPUs (Intel Xeon).", "Our DFT code, r²SCAN single point with electric field gradients on a coarser k-mesh as a check (10 atoms, 1,734 k-points): 79 s on 4 vCPUs (Intel Xeon).", "Our DFT code, r²SCAN single point (10 atoms, 676 k-points): 37 s on 4 vCPUs (AMD EPYC).", "Together these used 18 vCPU-minutes."]}}